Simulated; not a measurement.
{"formula": "K4GeSe4", "space_group": "P-43n", "property": "point defect", "of": {"defect": "interstitial K"}, "method": {"name": "DD-RSH-CAM supercell at one k-point, with the atoms held where r²SCAN+rVV10 left them after a search in PBEsol, and corrected for its size", "program": "VASP 6.6.1, with our DFT code for the band gap and the permittivities, and pydefect 0.10.1 for the correction"}, "notes": ["Charges from +1 to −3 were calculated, in a supercell of 72 atoms whose images lie 13.2 Å apart. There, at one mean-value k-point, away from Γ, VASP relaxed 13 defect structures with PBEsol, and then, with r²SCAN+rVV10, the best at each charge that the defect held. A relaxation stops, often at its first step in the second functional, once it is predicted to gain under 4 meV more in the first or 8 meV in the second, and that gain is counted. One that runs out of steps may have up to 50 meV left. The size correction (after Kumagai and Oba) uses a static permittivity of 6.6.", "Only its likeliest places were calculated, so a lower one may have been missed. Only the nearest neighbours are listed, so longer bonds may be left out.", "The remaining notes are on the crystal's structure and ground state.", "The gap in r²SCAN+rVV10 is typically 20 to 30% too narrow, by our tests."], "caution": "Some of these results are doubtful; see the notes after them.", "values": {"host_band_gap_eV": 4.43, "stable_charges": null, "transition_levels": null}, "structure": {"cell": {"a": 13.19}, "sites": [["K", "8e", 0.1498, 0.1498, 0.1498], ["K", "24i", 0.089, 0.3507, 0.8677], ["Ge", "2a", 0, 0, 0], ["Ge", "6c", 0.25, 0.5, 0], ["Se", "8e", 0.3969, 0.3969, 0.3969], ["Se", "24i", 0.0984, 0.3472, 0.614]], "relaxed_in": "r²SCAN+rVV10", "starting_structure": "a calculated one from the Materials Project"}, "ground_state": {"method": "r²SCAN+rVV10", "program": "our DFT code", "energy_above_hull_meV_per_atom": 0, "magnetic_order": "none"}, "notes_on_the_results": {"notes": ["VASP then ran DD-RSH-CAM on six of the defect's structures and on the perfect cell, with the atoms held. Those are the states that were stable in r²SCAN or might become so, and the hybrid hasn't tested any other charge. The valence-band top is the perfect cell's highest level, moved by r²SCAN's step from its k-point to the true top, and the gap of 4.4 eV is DD-RSH-CAM's by our DFT code. DD-RSH-CAM's share of exact exchange falls from 100% at short range to 27% at long range, which is the inverse of the crystal's electronic permittivity, and is half way between at 0.4 Å.", "The study in r²SCAN has these doubts. At a charge of 0 the electron is loosely trapped. In our tests such ones came out up to 1.1 eV deeper than in HSE06, so that charge's energy and levels aren't settled. A charge more negative than 0 would be unusual for this defect, and isn't counted. That charge may be the lowest in mid-gap, so the energy there isn't settled. Whether a charge more negative than 0 is stable isn't known, since that turns on an energy that this method can't give. The hybrid ran only on its structures, so a level beside a charge of −1 isn't settled here either.", "As the Fermi level rises through the gap, the defect's charge seems to go from +1 to −1. (+1/−1) isn't settled, and came out 3.75 eV above the valence-band top and 0.68 eV below the conduction-band bottom. It takes more than one electron at once, but there the charge 0 lies 0.01 eV higher, so near that a negative U isn't shown.", "Counting from the valence-band top, the study from r²SCAN+rVV10's energies, in HSE06's gap of 3.2 eV, has (+1/0) at 2.18 eV; (0/−1) unsettled at 3.19 eV. That puts (+1/0) 1.06 eV below HSE06's conduction-band bottom. That study's energy at a charge of 0 isn't plain r²SCAN's, whose self-interaction tends to spread a carrier. The trapped electron's energy is taken from its orbital, as calculated in the same structure without that carrier. Not all of that study's levels are settled.", "At a charge of +1, it has 4 Se at 3.06 Å and 4 K at 3.18 Å. At a charge of −1, it has 4 Se at 3.03 to 3.07 Å, 2 Ge at 3.08 to 3.52 Å and 4 K at 3.13 to 3.29 Å.", "With self-interaction taken out, the study in r²SCAN traps an electron 1.06 eV from the conduction-band bottom, at a charge of 0. Methods can differ by half an eV or more on such a carrier, even on one structure.", "At a charge of −1 the defect has more electrons than its kind usually holds. The extra electrons may be trapped on the host's atoms beside it, and no run shows whether they would be lower if trapped far away.", "In r²SCAN another spin lay about as low at a charge of −1. The hybrid wasn't run with that spin, so such a charge may be more stable than it seems here."], "on_the_method": {"known_error": "This sort of defect wasn't checked systematically, but donors' levels deeper than 0.1 eV were 0.4 eV from measured ones on average, and anion vacancies' 0.2 eV."}}, "run_times": {"this_property": ["Our DFT code, r²SCAN DFPT permittivity and Born charges with their ground state (72 atoms, 2×2×2 k-mesh, further k-points of its own for the field's response): 1.9 min on 16 vCPUs (AMD EPYC).", "Our DFT code, RPA@r²SCAN dielectric matrix at one q-point with its ground state (72 atoms, 1 k-point, 9,573 empty bands, 100 eV screening cutoff): 36 min on 32 vCPUs (Intel Xeon).", "Our DFT code, DD-RSH-CAM single point (72 atoms, 4 k-points): 26 min on 32 vCPUs (Intel Xeon).", "Our DFT code, DD-RSH-CAM's screened stand-in single point with band energies (72 atoms, 4 k-points, bands at 1 k-point): 8.8 min on 32 vCPUs (AMD EPYC).", "Our DFT code, r²SCAN single point (72 atoms, 4 k-points): 59 s on 4 vCPUs (Intel Xeon).", "Our DFT code, r²SCAN single point (72 atoms, 3×3×3 k-mesh): 55 s on 16 vCPUs (Intel Xeon).", "Our DFT code, r²SCAN single point with band energies, 4 runs (72 atoms): from 40 s (4 k-points, bands at 7 k-points) to 63 s (4 k-points, bands at 6 k-points) on 16 vCPUs (Intel Xeon), summing to 3.5 min.", "Our DFT code, HSE06 single point with band energies (72 atoms, 4 k-points, bands at 1 k-point): 46 min on 32 vCPUs (Intel Xeon).", "Our DFT code, r²SCAN DFPT Γ-point phonons, permittivity and Born charges with their ground state (72 atoms, 2×2×2 k-mesh, 4×4×4 k-mesh for the field's response in a reduced basis): 2.3 h on 32 vCPUs (Intel Xeon).", "pydefect, finite-size charge corrections, 24 runs: 2 to 4 s each on 4 vCPUs, summing to 69 s.", "Its runs, timed or not, include those on the perfect crystal, and the semilocal search for the defect's structures."]}}